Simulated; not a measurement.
{"formula": "Sr2Ca2Bi2O", "space_group": "I4/mmm", "property": "refractive index and optical absorption", "method": {"name": "r²SCAN+rVV10 by independent particles, moved to HSE06's gap, without excitons, local fields, phonons or spin–orbit coupling", "program": "dft", "known_error": "In our tests on 54 crystals with direct gaps over 1.2 eV, it missed the refractive index measured below the gap by 3% on average, while Abbe numbers were about a quarter too high, and absorption near the edge was often only half the measured."}, "notes": ["If p, d or f levels of Bi form a band edge, spin–orbit coupling mixes them, which can shrink the spread between polarisations.", "The onsets share the error of HSE06's gap. In our tests on 56 compounds of Tl, Pb or Bi, HSE06 without spin–orbit coupling missed the measured gap by 0.5 eV on average, and was usually too wide.", "Coordinates of k are in the reciprocal axes of the conventional cell.", "The remaining notes are on the crystal's structure and ground state.", "Without spin–orbit coupling, the gap in r²SCAN+rVV10 of a compound of Pb, Bi or Po can be far wider than the real one, as it is in PbTe and Bi₂Te₃.", "With spin–orbit coupling a gap in r²SCAN+rVV10 is usually too narrow, so it needn't be nearer the real one than the gap without."], "caution": "Some of these results are doubtful; see the notes after them.", "structure": {"cell": {"a": 4.817, "c": 17.079}, "sites": [["Sr", "4e", 0, 0, 0.1641], ["Ca", "4c", 0, 0.5, 0], ["Bi", "4e", 0, 0, 0.3653], ["O", "2a", 0, 0, 0]], "relaxed_in": "r²SCAN+rVV10", "starting_structure": "a calculated one, made by putting other elements into a structure from the Materials Project or the Crystallography Open Database and relaxing it with the learned potential PET-OMat"}, "values": {"refractive_index_at_long_wavelengths": 2.87, "electronic_permittivity": 8.21, "refractive_index_at_589_nm": 3.4, "refractive_index_at_589_nm_by_polarisation": {"across c": 3.43, "along c": 3.34}, "birefringence_at_long_wavelengths": 0.104, "birefringence_at_589_nm": 0.091, "abbe_number": null, "onset_of_direct_absorption_at_1_per_μm_eV": 1.47, "onset_above_band_gap_eV": 0.15, "onset_of_direct_absorption_at_10_per_μm_eV": 2.29, "direct_absorption_at_589_nm_per_μm": 6.5, "efficiency_of_an_ideal_solar_cell_0.5_μm_thick_by_direct_absorption_percent": 27.9}, "ground_state": {"method": "r²SCAN+rVV10", "program": "dft", "energy_above_hull_meV_per_atom": 0, "magnetic_order": "none"}, "notes_on_the_results": {"notes": ["Every transition is moved up by 0.24 eV, which makes the least direct gap 1.46 eV, as in HSE06. The band gap in HSE06 is 1.32 eV, and without phonons nothing is absorbed between the two.", "The transition across r²SCAN+rVV10's least direct gap, at the zone-boundary point k = (0, 0, 1), is allowed: its Kane energy 2|p|²/m is 4.74 eV, as a mean over polarisations (7.1 across c and 0.00 along c). That is summed over the 2 transitions within about 0.03 eV of the lowest.", "Some polarisation reaches 1 per μm at 1.46 eV, and at 2.18 eV all of them do, a spread of 0.72 eV. By axis, it is first reached at 1.46 eV across c and 2.18 eV along c.", "Up to 8 eV, the mean ε₂, smoothed, has peaks of 14 at 3.4 eV and 9.4 at 4.8 eV.", "Light of 589 nm lies above the direct gap, so the index there is the real part of a complex one, which we haven't tested and which can change fast with the wavelength. The mean index rises by 0.3420 from 656 to 486 nm, for an Abbe number of 7.0, which doesn't count, since the crystal absorbs at or near those wavelengths.", "Sunlight (AM1.5G) offers 35.4 mA/cm² above the band gap of 1.32 eV, of which a film 500 nm thick on a mirror, with no reflection at its front, absorbs 29.7 by direct transitions. With only the radiative loss of a perfect absorber with that gap, a film's efficiency would be 27.9%.", "Spin–orbit coupling, which is left out, narrows the least direct gap by 0.57 eV, and may move the onsets by as much. The absorption at 589 nm could then be much stronger. A solar cell's efficiency could be far from this one."]}, "run_times": {"this_property": ["HSE06 single point (7 atoms, 72 k-points): 12 s on 16 vCPUs (AMD EPYC).", "r²SCAN+rVV10 single point with independent-particle optics, 2 runs (7 atoms, 100 k-points): 13 s (1 k-point for the optics, 32 empty bands) and 90 s (56 empty bands) on 4 vCPUs (AMD EPYC).", "Together these used 10 vCPU-minutes."]}}